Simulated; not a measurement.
{"formula": "USnS4", "space_group": "C2/m", "property": "Bader charges", "method": {"name": "r²SCAN+rVV10, with Bader's analysis of the density", "program": "our DFT code", "known_error": "In our tests on over 100 crystals, our DFT code's and VASP's mean charges of an element differed by 0.01 e in the median, and by about 0.3 e at most, in perchlorates, where our DFT code's match a calculation with all the electrons."}, "notes": ["Sites are numbered by element in the order of the structure's list, and are given only where an element's atoms differ by 0.05 e or more.", "A Bader charge is not an oxidation state: in a salt it's usually smaller, and in an alloy it also counts how the atoms share the space.", "Our own script averages the atoms' charges, and gives any maximum of the density on a bond between two like atoms of a non-metal or metalloid to those atoms.", "The values leave out spin–orbit coupling.", "The remaining notes are on the crystal's structure and ground state.", "With spin–orbit coupling a gap in r²SCAN+rVV10 is usually too narrow, so it needn't be nearer the real one than the gap without."], "caution": "The crystal's structure or ground state is in some doubt; see the notes after the results.", "structure": {"cell": {"a": 13.226, "b": 3.996, "c": 6.954, "beta": 121.94}, "sites": [["U", "2a", 0, 0, 0], ["Sn", "2d", 0, 0.5, 0.5], ["S", "4i", 0.1209, 0, 0.8243], ["S", "4i", 0.3781, 0, 0.7325]], "relaxed_in": "r²SCAN+rVV10", "starting_structure": "a calculated one from the Alexandria database"}, "values": {"mean_charges_e": {"U": 2.14, "Sn": 1.19, "S": -0.83}, "charges_of_unlike_sites_e": {"S1": -0.8, "S2": -0.87}, "mean_basin_volumes_Å3": {"U": 17.9, "Sn": 21.6, "S": 29.1}}, "ground_state": {"method": "r²SCAN+rVV10", "program": "our DFT code", "energy_above_hull_meV_per_atom": 216, "magnetic_order": "none"}, "notes_on_the_results": {"notes": ["The remaining notes are on the crystal's structure and ground state.", "In r²SCAN+rVV10, a gap as narrow as this crystal's is often half the real one, or less.", "Spin–orbit coupling takes the ground state's density of states at the Fermi level from 0.00 to 0.36 per eV per atom."]}, "run_times": {"this_property": ["Our DFT code, r²SCAN+rVV10 single point with Bader charges (6 atoms, 288 k-points): 55 s on 4 vCPUs (Intel Xeon)."]}}